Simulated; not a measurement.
{"formula": "CaCoC2", "space_group": "Cc", "property": "electric field gradients and quadrupole couplings", "method": {"name": "r²SCAN", "program": "dft", "known_error": "In our tests on 74 crystals, none a known magnet or with a U, 83 quadrupole couplings lay typically 10% from the measured ones, but small ones can be far off, and in four salts with nearly degenerate d orbitals Fe's Mössbauer splittings were mostly 1.6 to 3 times too large."}, "notes": ["The gradients are for atoms at rest. Vzz is the tensor's principal value of largest size. A coupling is the size of eQVzz/h, for the isotope's tabulated quadrupole moment Q (Stone, IAEA, INDC(NDS)-0833, 2021). A site's number counts its element's sites in the structure's order.", "The gradients are those of the magnetic state, whose order, uneven filling of the orbitals or slight distortion can give a site a gradient or an asymmetry that the structure's symmetry forbids. Where it makes a site's atoms differ, the largest is given. An NQR line leaves out the hyperfine field of that order, which would split it.", "The remaining notes are on the crystal's structure and ground state.", "r²SCAN puts the magnetic metals Cr, Fe and Co too low in energy beside many of their compounds, so one that has been made can seem unstable, most of all where that element is among its competing phases.", "r²SCAN can give a metal moments that are too large, or that the real one lacks, and can choose the wrong order."], "caution": "Some of these results are doubtful; see the notes after them.", "structure": {"cell": {"a": 5.354, "b": 5.253, "c": 7.259, "beta": 101.52}, "sites": [["Ca", "4a", 0, 0.0698, 0], ["Co", "4a", 0.0469, 0.4401, 0.6942], ["C", "4a", 0.3165, 0.1861, 0.7747], ["C", "4a", 0.462, 0.0778, 0.9284]], "relaxed_in": "r²SCAN", "starting_structure": "a calculated one from the Alexandria database"}, "values": {"sites": {"Ca": {"Vzz_1e21_V_per_m2": -0.9, "asymmetry": 0.95, "isotope": "43Ca", "quadrupole_coupling_size_MHz": 0.887, "highest_NQR_line_MHz": 0.172}, "Co": {"Vzz_1e21_V_per_m2": 11.2, "asymmetry": 0.92, "Vzz_axis": "at 80° to its shortest bond (to C)", "isotope": "59Co", "quadrupole_coupling_size_MHz": 114, "highest_NQR_line_MHz": 22.2}, "C1": {"Vzz_1e21_V_per_m2": -3.16, "asymmetry": 0.87}, "C2": {"Vzz_1e21_V_per_m2": -3.61, "asymmetry": 0.96}}}, "ground_state": {"method": "r²SCAN", "program": "dft", "energy_above_hull_meV_per_atom": 62, "magnetic_order": "ferromagnetic"}, "notes_on_the_results": {"notes": ["By Löwdin's projections, Co's d orbitals hold 7.73 electrons, and dxy + dx²−y² − (dxz + dyz)/2 − dz² is −0.12, with z along the axis of Vzz. These counts move charge from anions to cations, so they compare only between sites with like neighbours, and to about 0.03 electron. A positive imbalance makes Vzz more positive, but uneven p orbitals, which aren't counted, often outweigh it.", "At Ca, C1 and C2, a coarser mesh of k-points may change the gradient by up to a quarter, or by 0.04 × 10²¹ V/m² where it is small.", "Where the asymmetry is near 1, Vzz's sign and axis say little.", "The remaining notes are on the crystal's structure and ground state.", "Another structure of this formula, one from OQMD in space group Amm2, lies 5 meV per atom below the crystal."]}, "run_times": {"this_property": ["r²SCAN single point with electric field gradients, 2 runs (8 atoms, spin-polarised): 2.4 min (2,023 k-points) and 4.5 min (4,356 k-points) on 16 vCPUs (Intel Xeon).", "r²SCAN single point (8 atoms, 864 k-points, spin-polarised): 78 s on 16 vCPUs (Intel Xeon).", "Together these used 2.2 vCPU-hours."]}}